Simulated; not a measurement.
{"formula": "Tl2PbZrS4", "space_group": "C2/c", "property": "orbital make-up of the electronic states", "method": {"name": "r²SCAN+rVV10, with Löwdin's projections of the states", "program": "our DFT code", "known_error": "In our tests on 61 crystals, our DFT code and VASP agreed within 0.05 eV on a centre and 1 point on a share nine times in ten, but another choice of orbitals often changes a share by 10 to 60% of itself, and typically moves a centre by 0.1 eV, or by 0.3 for an early metal's d and 0.7 for a metal's p."}, "notes": ["Our DFT code projects the states on free atoms' orbitals, made orthogonal by Löwdin's method, and our own script averages over energy, so counts and shares are approximate.", "A shell's centre is the mean energy of the middle 80% of its filled states, over all its element's atoms, and its marks are the means around their 10% and 90% points. Its count includes its share of the bonds, so a formally empty shell has one too.", "Energies are from the valence-band top, and states are counted down to −17 eV. A shell may have gaps between its marks, so its centre is a mean and needn't be a level. Weight in a distant band can pull a mark far out, and the centre too.", "The shares of the highest filled and the lowest empty state are means over any states that are degenerate with them. Those within 0.3 eV can differ, since a flatter band nearby can outweigh that state.", "The rest of the states lies in shells that aren't named, such as most elements' outer s, or in no orbital, as between the atoms. Most metals' empty p shells aren't projected on, so their neighbours' counts and shares take in part of that weight.", "These states are calculated without spin–orbit coupling, which would split Pb 6p and Tl 6p.", "The remaining notes are on the crystal's structure and ground state.", "Without spin–orbit coupling, the gap in r²SCAN+rVV10 of a compound of Pb, Bi or Po can be far wider than the real one, as it is in PbTe and Bi₂Te₃.", "With spin–orbit coupling a gap in r²SCAN+rVV10 is usually too narrow, so it needn't be nearer the real one than the gap without."], "values": {"filled_shells": {"Tl 6s": {"electrons_per_atom": 1.9, "centre_eV": -4.66, "lower_mark_eV": -6.4, "upper_mark_eV": -1.2}, "Tl 6p": {"electrons_per_atom": 0.9, "centre_eV": null, "lower_mark_eV": null, "upper_mark_eV": -1.6}, "Pb 6s": {"electrons_per_atom": 1.9, "centre_eV": -7.11, "lower_mark_eV": -9.7, "upper_mark_eV": -1.3}, "Pb 6p": {"electrons_per_atom": 1.5, "centre_eV": null, "lower_mark_eV": null, "upper_mark_eV": -2.1}, "Zr 4d": {"electrons_per_atom": 2.6, "centre_eV": null, "lower_mark_eV": null, "upper_mark_eV": -1.3}, "S 3p": {"electrons_per_atom": 4.7, "centre_eV": -2.71, "lower_mark_eV": -4.9, "upper_mark_eV": -1.1}}, "shares_within_0.3_eV_of_the_valence_band_top_percent": {"S 3p": 74, "Tl 6s": 19, "Zr 4d": 3, "Tl 6p": 2, "Pb 6p": 1, "the rest": 2}, "shares_within_0.3_eV_of_the_conduction_band_bottom_percent": {"Tl 6p": 50, "Pb 6p": 21, "S 3p": 8, "Zr 4d": 5, "Tl 6s": 1, "the rest": 15}, "shares_of_the_highest_filled_state_percent": {"S 3p": 77, "Tl 6s": 19, "Tl 6p": 1, "Pb 6p": 1, "the rest": 2}, "shares_of_the_lowest_empty_state_percent": {"Tl 6p": 53, "Pb 6p": 23, "S 3p": 7, "Zr 4d": 1, "Tl 6s": 1, "the rest": 16}}, "structure": {"cell": {"a": 15.431, "b": 8.226, "c": 6.776, "beta": 109.09}, "sites": [["Tl", "8f", 0.2492, 0.1257, 0.2324], ["Pb", "4e", 0, 0.8767, 0.25], ["Zr", "4e", 0, 0.3778, 0.25], ["S", "8f", 0.0971, 0.396, 0.0024], ["S", "8f", 0.107, 0.1606, 0.4651]], "relaxed_in": "r²SCAN+rVV10", "starting_structure": "a measured one from the Crystallography Open Database"}, "ground_state": {"method": "r²SCAN+rVV10", "program": "our DFT code", "energy_above_hull_meV_per_atom": 0, "magnetic_order": "none"}, "notes_on_the_results": {"notes": ["Part of Tl 6p lies far down, among the s bands, which pull its lower mark down to −12.8 eV, and can pull its centre too, which comes out at −5.28 eV, so neither is given as a value.", "Part of Pb 6p lies far down, among the s bands, which pull its lower mark down to −12.7 eV, and can pull its centre too, which comes out at −4.66 eV, so neither is given as a value.", "Part of Zr 4d lies far down, among the s bands, which pull its lower mark down to −10.5 eV, and can pull its centre too, which comes out at −3.62 eV, so neither is given as a value."]}, "run_times": {"this_property": ["Our DFT code, r²SCAN+rVV10 single point with density of states (16 atoms, 4×4×4 k-mesh, 576-point k-mesh for the density of states): 42 s on 16 vCPUs (AMD EPYC)."]}}